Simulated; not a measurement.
{"formula": "KPaN2", "space_group": "R-3m", "property": "refractive index and optical absorption", "method": {"name": "r²SCAN by independent particles, moved to HSE06's gap, without excitons, local fields, phonons or spin–orbit coupling", "program": "dft", "known_error": "In our tests on 54 crystals with direct gaps over 1.2 eV, it missed the refractive index measured below the gap by 3% on average, while Abbe numbers were about a quarter too high, and absorption near the edge was often only half the measured."}, "notes": ["If p, d or f levels of Pa form a band edge, spin–orbit coupling mixes them, which can brighten a weak or forbidden transition, though not one that parity forbids. r²SCAN misplaces the f levels of Pa, so the transitions from or to them are unreliable.", "The onsets share the error of HSE06's gap. In our three tests on gaps that end in an empty f level, HSE06 without spin–orbit coupling lay 0 to 1.1 eV above the measured optical gap.", "Coordinates of k are in the reciprocal axes of the conventional cell.", "The remaining notes are on the crystal's structure and ground state.", "Few compounds of Pa have been made, so a missing competing phase is likelier than usual.", "The gap in r²SCAN is typically 20 to 30% too narrow, by our tests.", "With spin–orbit coupling a gap in r²SCAN is usually too narrow, so it needn't be nearer the real one than the gap without."], "caution": "Some of these results are doubtful; see the notes after them.", "values": {"refractive_index_at_long_wavelengths": 2.36, "electronic_permittivity": 5.55, "refractive_index_at_589_nm": 2.48, "refractive_index_at_589_nm_by_polarisation": {"across c": 2.61, "along c": 2.18}, "birefringence_at_long_wavelengths": 0.37, "birefringence_at_589_nm": 0.439, "abbe_number": 14, "onset_of_direct_absorption_at_1_per_μm_eV": 3.68, "onset_above_band_gap_eV": 0.34, "onset_of_direct_absorption_at_10_per_μm_eV": 3.85, "direct_absorption_at_589_nm_per_μm": 0, "efficiency_of_an_ideal_solar_cell_0.5_μm_thick_by_direct_absorption_percent": 0.5}, "structure": {"cell": {"a": 3.598, "c": 19.159}, "sites": [["K", "3a", 0, 0, 0], ["Pa", "3b", 0, 0, 0.5], ["N", "6c", 0, 0, 0.2204]], "relaxed_in": "r²SCAN", "starting_structure": "a calculated one from the Alexandria database"}, "ground_state": {"method": "r²SCAN", "program": "dft", "energy_above_hull_meV_per_atom": 0, "magnetic_order": "none"}, "notes_on_the_results": {"notes": ["Every transition is moved up by 0.84 eV, which makes the least direct gap 3.65 eV, as in HSE06. The band gap in HSE06 is 3.34 eV, and without phonons nothing is absorbed between the two.", "The transition across r²SCAN's least direct gap, at a point near k = (0.31, 0.34, 1), is weak: its Kane energy 2|p|²/m is 0.02 eV, as a mean over polarisations (0.00 across c and 0.07 along c). The first transition at that point whose mean Kane energy is 1 eV or more lies 2.33 eV higher.", "The polarisations' onsets lie close together: their spread, from where one reaches 1 per μm to where all do, is 0.04 eV.", "Up to 11 eV, the mean ε₂, smoothed by 0.1 eV, has 6 peaks, of which the lowest in energy and the most prominent are 5.9 at 4.1 eV, 7.9 at 5.0 eV, 6.7 at 5.8 eV and 5.5 at 9.0 eV.", "Spin–orbit coupling, which is left out, narrows the least direct gap by 0.22 eV, and may move the onsets by as much. A solar cell's efficiency could be far from this one."]}, "run_times": {"this_property": ["HSE06 single point with band energies (4 atoms, 196 k-points, bands at 7 k-points): 27 s on 16 vCPUs (AMD EPYC).", "r²SCAN single point with independent-particle optics (4 atoms, 256 k-points, 43 bands, k·p interpolation between the k-points): 20 s on 4 vCPUs (Intel Xeon).", "r²SCAN single point with independent-particle optics (4 atoms, 256 k-points, 1 k-point for the optics, 20 empty bands): 5 s on 4 vCPUs (Intel Xeon).", "Together these used 8.9 vCPU-minutes."]}}